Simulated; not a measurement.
{"formula": "NdFe3(BO3)4", "space_group": "R32", "property": "surface energy and band edges", "of": {"face": "(1 1 -2 3)", "terminations": ["O, with 2 O at 0.14 Å, O at 0.25 Å and Nd at 0.35 Å beneath it as cut", "O, with 2 O at 0.08 Å and B at 0.41 Å beneath it as cut"]}, "method": {"name": "r²SCAN+U (U = 2.5 eV on Fe) on a slab, with HSE06 for the band edges that are marked so", "program": "our DFT code", "known_error": "Magnets with a gap are untested, and on ten faces of other crystals ionisation energies were on average 0.8 eV too low in r²SCAN and 0.4 eV off in HSE06, and up to 1.7 and 1.1 too low. No slab in those tests had a U."}, "notes": ["The slab was started in the crystal's magnetic order, and no other was tried at the face.", "The band edges are the crystal's own, and leave out the face's states in the gap, which either side may hold.", "The moments are sizes, for each element's outermost atoms, however deep those lie. Each is within a sphere whose radius is about 0.4 of its atom's shortest bond, so a change in that bond at the face changes the value by that alone.", "The cut breaks 9.9 Fe–O (1.97 to 2.06 Å) and 3.3 Nd–O (2.41 Å) bonds per nm², for the two new faces together.", "The slab's two sides differ, so its energy and stress are their means, and any pair of numbers is in the order of the terminations.", "With a U, the d or f electrons at a face may have several states, and no other was sought.", "The band edges leave out the 4f levels of Nd, which may really lie in the gap and set the ionisation energy or the affinity.", "The slab is bare and stoichiometric. A learned potential (PET-OMat) chose its cut and starting positions, from which r²SCAN+U relaxed it, with its middle held. A reconstruction may have been missed.", "The remaining notes are on the crystal's structure and ground state.", "Nd is calculated as trivalent, with its 4f electrons held in the core, so their moment and levels are left out. Its PAW file is pslibrary's, regenerated with an added f projector that was set by agreement with VASP.", "In our tests on oxides, the gap in r²SCAN with a U missed measured ones by 0.5 eV on average, and was about as often too wide as too narrow.", "r²SCAN+U can choose the wrong magnetic order, or give one to a crystal that really has none."], "structure": {"cell": {"a": 9.614, "c": 7.643}, "sites": [["Nd", "3a", 0, 0, 0], ["Fe", "9d", 0.5497, 0, 0], ["B", "3b", 0, 0, 0.5], ["B", "9e", 0.4472, 0, 0.5], ["O", "9e", 0.5906, 0, 0.5], ["O", "9e", 0.8564, 0, 0.5], ["O", "18f", 0.0249, 0.214, 0.1854]], "relaxed_in": "r²SCAN+U (U = 2.5 eV on Fe)", "starting_structure": "a measured one from the Crystallography Open Database", "slab": {"atoms": 320, "thickness_A": 18.0, "surface_cell": {"a": 12.21, "b": 15.54, "gamma": 72.6}}}, "values": {"mean_surface_energy_J_per_m2": 1.05, "ionisation_energy_eV": [6.95, 6.84], "electron_affinity_eV": [4.31, 4.19], "ionisation_energy_hse06_eV": [7.75, 7.61], "electron_affinity_hse06_eV": [4.01, 3.88], "filled_surface_states_above_valence_top_eV": 0.65, "empty_surface_states_below_conduction_bottom_eV": 0.57, "mean_tensile_surface_stress_averaged_over_directions_N_per_m": 1.2, "outer_atoms_move_out_from_slab_middle_A": [{"O": 0.16}, {"O": -0.23}], "moment_within_spheres_of_topmost_atoms_μB": [{"Fe": 3.8}, {"Fe": 3.78}], "their_moment_within_spheres_in_the_crystal_μB": [{"Fe": 4.03}, {"Fe": 4.03}]}, "ground_state": {"method": "r²SCAN+U", "program": "our DFT code", "energy_above_hull_meV_per_atom": 15, "magnetic_order_without_4f_moments": "antiferromagnetic"}, "notes_on_the_results": {"notes": ["Another cut of this face gives 1.02 J/m², as the mean of its two sides."]}, "run_times": {"this_property": ["The learned potential PET-OMat, first guess at the structure, which DFT may not use (40 atoms): 8 s on 4 vCPUs (Intel Xeon).", "The learned potential PET-OMat, screening and relaxations of candidate slabs, 5 runs: from 8 s (at most 96 atoms) to 15 min (at most 200 atoms, 9 faces) on 16 vCPUs (AMD EPYC), summing to 30 min.", "Our DFT code, r²SCAN+U single point, 18 runs (spin-polarised): from 27 s (40 atoms, 45 k-points) to 16 min (320 atoms, 4 k-points, cell with vacuum) on 16 vCPUs, summing to 68 min.", "Our DFT code, r²SCAN+U relaxation in a fixed cell, 6 runs (spin-polarised, cell with vacuum): from 91 s (80 atoms, 6 k-points, 6 steps) to 6.5 min (200 atoms, 4 k-points, 6 steps) on 16 vCPUs (AMD EPYC), summing to 24 min.", "Our DFT code, r²SCAN+U relaxation in a fixed cell, 2 runs (320 atoms, 4 k-points, spin-polarised, cell with vacuum): 7.4 min (6 steps) and 11 min (7 steps) on 32 vCPUs (AMD EPYC).", "Our DFT code, r²SCAN+U single point with band energies, 4 runs (spin-polarised): from 13 s (40 atoms, 3×3×3 k-mesh, bands at 1 k-point) to 27 min (320 atoms, 4 k-points, bands at 14 k-points, cell with vacuum) on 16 vCPUs (AMD EPYC), summing to 42 min.", "Our DFT code, r²SCAN+U single point with band energies (320 atoms, 4 k-points, bands at 14 k-points, spin-polarised, cell with vacuum): 16 min on 32 vCPUs (AMD EPYC).", "Our DFT code, HSE06 single point with band energies (40 atoms, 3×3×3 k-mesh, bands at 2 k-points, spin-polarised): 5.4 min on 16 vCPUs (Intel Xeon).", "Our DFT code, HSE06 single point, 4 runs (spin-polarised, cell with vacuum): from 45 min to 70 min (both of those: 200 atoms, 1 k-point) on 32 vCPUs, summing to 3.8 h.", "Together these used 186 vCPU-hours.", "These runs were for 4 cuts of its faces together."]}}